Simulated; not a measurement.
{"material": "amorphous In₄₃Zn₂₈Ga₂₀Hf₉ oxide", "family": "amorphous oxide semiconductors", "design": {"base": "In", "second": "Hf", "second_percent": 9, "third": "Zn", "third_percent": 28, "fourth": "Ga", "fourth_percent": 20}, "nominal_atomic_percent": {"Ga": 8.32, "Hf": 3.74, "In": 17.88, "O": 58.42, "Zn": 11.64}, "method": "The learned potential PET-MAD-S 1.6 cooled 6 melts of about 100 atoms (starting temperature 3200 to 3700 K) at 69 to 82 K/ps, with its pressure corrected to DFT's, to 45% of their starting temperature, and then to 300 K in a few ps. r²SCAN+rVV10 then relaxed each glass's atoms and volume at 0 K. Springs kept the hot anions from pairing. So fast a quench leaves more disorder than a real glass has, and the composition may really crystallise or unmix. VASP then calculated the cells in r²SCAN+rVV10 at one k-point, without spin. A cell counts as relaxed if no force is over 0.15 eV/Å. A learned potential proposes how the ions follow a strain or a field, and directions in which it slides are pinned. That can leave one cell's modulus a fifth too high. The moduli are Voigt's averages, an upper bound. Neighbours are counted within 1.32 times the cation's usual distance to its three nearest anions, and their means are over the cations. The mean bond length averages each kind of bond's median. The formation energy is from the elements' crystals and molecules, whose runs had their own cutoff and k-meshes, with no correction. The electrons' responses are plain r²SCAN's. ε∞ is from our DFT code, by perturbation theory on a 3×3×3 mesh, with the cells as VASP had relaxed them. The ions' part of κ is VASP's, with Born charges from a finite field at one k-point. The spectrum is VASP's, of independent electrons on a 3×3×3 mesh, with the empty bands raised by HSE06's shift. Tauc's line is fitted where α is 30,000 to 200,000 per cm, and no gap is given where it ends well below the cells' lowest transitions. The index is at 633 nm, from our DFT code's ε∞, with that spectrum's dispersion.", "check_against_measurements": {"summary": "Against measurements on dense films and bulk glasses of oxides and oxynitrides, this method's mean error, and its root-mean-square error in a change, were: density 1% low and 5% (45 cases); Young's modulus 18% low and 21% (29 cases); index 1% high and 3% (34 cases); dielectric constant κ 3% low and 37% (76 cases); Tauc gap 13% low and 23% (31 cases, and 1 with no value). Over amorphous materials of all sorts, they were 1% high and 2% for 50 bond lengths, and 1% high and 13% for 53 coordination numbers. No formation energy or thermal conductivity was compared. Those cases had ε∞ from VASP's finite field at one k-point, so the index and κ with our DFT code's ε∞ haven't been compared with measurements.", "properties": {"density": {"bar": "met", "least_change_taken_as_resolved": "12%"}, "Young's modulus": {"bar": "missed, with an error in a change of 21% (23% among films), against a bar of 11% and 64% for predicting no change", "least_change_taken_as_resolved": "26%"}, "refractive index": {"bar": "missed, with an error in a change of 4.1% among films, against a bar of 3.5% and 19% for predicting no change", "least_change_taken_as_resolved": "7%"}, "dielectric constant κ": {"bar": "missed, with an error in a change of 37% (45% among films), against a bar of 15% and 90% for predicting no change", "least_change_taken_as_resolved": "57%"}, "mean bond length": {"bar": "missed, with an error in a change of 2.7% among films, against a bar of 2% and 22% for predicting no change", "least_change_taken_as_resolved": "4%"}, "mean coordination number": {"bar": "missed, with an error in a change of 13% (15% among films), against a bar of 10% and 69% for predicting no change", "least_change_taken_as_resolved": "17%"}}}, "density_g_per_cm3": {"mean": 6.554, "standard_error": 0.047, "cells": 6}, "youngs_modulus_gpa": {"mean": 109.004, "standard_error": 1.802, "cells": 6}, "refractive_index": {"mean": 2.096, "standard_error": 0.004, "cells": 4}, "static_dielectric_constant": {"mean": 15.204, "standard_error": 0.368, "cells": 4}, "mean_coordination": {"mean": 5.084, "standard_error": 0.03, "cells": 6}, "mean_bond_length_angstrom": {"mean": 2.067, "standard_error": 0.004, "cells": 6}, "formation_energy_ev_per_atom": {"mean": -1.989, "standard_error": 0.01, "cells": 6}, "reuss_lower_bound_on_youngs_modulus_gpa": 97.815, "neighbours": {"Ga": {"O": {"number": 4.49, "median_distance_angstrom": 1.89}}, "Hf": {"O": {"number": 6.261, "median_distance_angstrom": 2.102}}, "In": {"O": {"number": 5.533, "median_distance_angstrom": 2.159}}, "O": {"Ga": {"number": 0.629, "median_distance_angstrom": 1.89}, "Hf": {"number": 0.411, "median_distance_angstrom": 2.102}, "In": {"number": 1.691, "median_distance_angstrom": 2.159}, "Zn": {"number": 0.886, "median_distance_angstrom": 2.0}}, "Zn": {"O": {"number": 4.429, "median_distance_angstrom": 2.0}}}, "notes_on_the_results": {"remarks": ["HSE06's highest filled and lowest empty levels at Γ, which may be a defect's, lie 2.60, 2.43, 2.65, 2.50 eV apart in the cells. It puts the six levels on each side of the gap 1.17 eV further apart, on average, than r²SCAN does.", "No Tauc gap is given, since the fitted line ends below the cells' lowest transitions.", "The cells' own indices are 2.098, 2.084, 2.099, 2.103, and those cells' mean density is 6.542 g/cm³."]}, "run_times": ["r²SCAN response to a field in our DFT code, 4 runs (98 to 101 atoms): 31 to 38 s each on one H100."]}